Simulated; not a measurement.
{"formula": "Na2NdSmS4", "space_group": "P2/m", "property": "band gap", "method": {"name": "HSE06, without phonons or spin–orbit coupling", "program": "our DFT code", "known_error": "In our tests on six semiconductors with 4f electrons in the core, HSE06's gap was narrower than the measured one, mostly an edge of absorption, by 0.35 eV on average and by up to 0.6."}, "notes": ["HSE06's band edges were sought on its k-mesh, at points where the ground state's bands lie at or near their edges, and where its own levels pointed to a narrower gap. So a place that symmetry doesn't fix is usually taken from those bands, and is only rough.", "Real 4f levels can lie within the gap, and absorb light below it.", "Coordinates of k are in the reciprocal axes of the conventional cell.", "The remaining notes are on the crystal's structure and ground state.", "Nd and Sm are calculated as trivalent, with their 4f electrons held in the core, so those moments and levels are left out. Their PAW files are pslibrary's, regenerated with an added f projector that was set by agreement with VASP.", "Sm's empty 4f level may really lie below the conduction band, and narrow the gap."], "structure": {"cell": {"a": 7.05, "b": 4.094, "c": 7.09, "beta": 109.59}, "sites": [["Na", "1a", 0, 0, 0], ["Na", "1f", 0, 0.5, 0.5], ["Nd", "1e", 0.5, 0.5, 0], ["Sm", "1g", 0.5, 0, 0.5], ["S", "2m", 0.2652, 0, 0.7519], ["S", "2n", 0.2667, 0.5, 0.2586]], "relaxed_in": "r²SCAN", "starting_structure": "a calculated one from the Alexandria database"}, "values": {"band_gap_eV": 3.08, "gap_type": "indirect, but nearly direct", "valence_top_at": "near k = (0.06, 0.07, −0.19)", "conduction_bottom_at": "zone-boundary point k = (0.5, 0.5, −0.5)", "least_direct_gap_eV": 3.09, "least_direct_gap_at": "Γ"}, "ground_state": {"method": "r²SCAN", "program": "our DFT code", "energy_above_hull_meV_per_atom": 1, "band_gap_eV": 2.54, "magnetic_order_without_4f_moments": "none"}, "run_times": {"this_property": ["Our DFT code, HSE06 single point with band energies (8 atoms, 54 k-points, bands at 7 k-points): 53 s on 16 vCPUs (AMD EPYC)."]}}